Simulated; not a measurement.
{"material": "amorphous Sc₀.₇Zr₀.₃O₁N₀.₄₃ on Ge", "family": "amorphous insulators on silicon, germanium and other cubic channels", "design": {"channel": "Ge", "host": "Sc", "guest": "Zr", "share": 0.3, "nitrogen": 0.3}, "what": "one cell of amorphous Sc₀.₇Zr₀.₃O₁N₀.₄₃", "formula": "Sc31Zr13N19O44", "method": "Quenched from the melt with the learned potential PET-MAD, which also gave the vibrations, and relaxed with its cell in r²SCAN (our DFT code). The gap with vibrations is from one snapshot, so its difference from the gap at rest is noisy. A gap is at Γ. It passes over one filled level for every 20 anions, and up to as many empty ones that are spread over fewer than ten atoms. The optical permittivity is from r²SCAN in VASP.", "check_against_measurements": {"summary": "This method failed its check, against internal photoemission from one group on 12 channels and photoemission from seven groups on silicon. Between channels, a change in the insulator's conduction edge over the channel's valence edge was 0.68 eV off (root mean square), where 0.5 was allowed and predicting no change gives 0.70. A change of insulator was 0.69 eV off for electrons, against 0.64, and 0.87 for holes, against 0.92. Without silica, both were about twice as far off as predicting no change. Against internal photoemission, the conduction edges of insulators other than silica lay 0.5 eV too low on silicon, on average, and 0.5 eV too high on germanium. Barriers for holes were 0.7 eV too high on average, and Al₂O₃'s and HfO₂'s on silicon 0.9 to 2.3 eV too high. Nine of the alloy channels weren't compared, SiGe among them. The channel's gap, which the barrier for electrons subtracts, is unchecked, as are the density, the permittivity and the bonds.", "properties": {}}, "caveats": ["By our own rule, a cell is partly crystallised if its cations' strongest Bragg peak is over half a perfect crystal's. Glassy ones have 0.15 to 0.4 of it, and some lie between.", "The hybrid's gaps of these glasses can miss those of real films by about 2 eV either way. Silica's is 9.9 eV against a measured 8.9 (Afanas'ev and Stesmans, 2000)."], "quench_ps": 13.8, "partly_crystallised": false, "density_g_cm3": 4.137, "optical_permittivity_zz": 5.126, "gap_ev": {"r2scan": 3.122, "hse06": 3.993, "dielectric_dependent_pbe0": 4.293, "dielectric_dependent_pbe0_with_vibrations": 4.111}, "cations": {"Sc": {"anions_around": 5.419, "median_bond_angstrom": 2.121}, "Zr": {"anions_around": 6.0, "median_bond_angstrom": 2.149}}, "largest_force_left_ev_angstrom": 0.029, "structure_from_learned_potential": {"lattice_angstrom": [[11.271, 0.0, 0.0], [0.0, 11.271, 0.0], [0.0, 0.0, 11.271]], "sites_fractional": [["O", 0.5666, 0.3811, 0.8143], ["Zr", 0.5507, 0.3662, 0.4584], ["Zr", 0.6004, 0.9438, 0.5309], ["O", 0.1094, 0.2661, 0.7799], ["Sc", 0.5878, 0.3009, 0.9826], ["Sc", 0.9635, 0.4551, 0.5838], ["Sc", 0.4844, 0.0538, 0.7467], ["Sc", 0.2282, 0.3979, 0.4219], ["Sc", 0.5431, 0.6396, 0.9783], ["Sc", 0.4767, 0.5063, 0.7347], ["N", 0.5865, 0.897, 0.7267], ["O", 0.4579, 0.7469, 0.3296], ["O", 0.1479, 0.0183, 0.65], ["O", 0.1249, 0.6804, 0.9457], ["O", 0.129, 0.7988, 0.5308], ["O", 0.3056, 0.4498, 0.7276], ["O", 0.8603, 0.1654, 0.256], ["Sc", 0.1203, 0.0484, 0.1134], ["O", 0.7731, 0.424, 0.2303], ["O", 0.552, 0.1157, 0.9082], ["O", 0.0466, 0.3361, 0.3222], ["O", 0.3977, 0.6253, 0.8644], ["O", 0.7786, 0.0284, 0.9553], ["Sc", 0.0927, 0.7351, 0.1059], ["O", 0.4483, 0.0177, 0.1212], ["N", 0.6454, 0.1159, 0.6487], ["O", 0.4203, 0.032, 0.5816], ["O", 0.8836, 0.5553, 0.9097], ["N", 0.6653, 0.4871, 0.0202], ["N", 0.8492, 0.5437, 0.4618], ["N", 0.5185, 0.0143, 0.3705], ["O", 0.9702, 0.0461, 0.4902], ["Sc", 0.7341, 0.1226, 0.8087], ["Sc", 0.9834, 0.9078, 0.6352], ["Sc", 0.8601, 0.3432, 0.3603], ["Zr", 0.7921, 0.1483, 0.5459], ["O", 0.4291, 0.2848, 0.0448], ["N", 0.6325, 0.6299, 0.7885], ["O", 0.4876, 0.2512, 0.3147], ["Sc", 0.0952, 0.2836, 0.9566], ["O", 0.9985, 0.1177, 0.9975], ["Sc", 0.4042, 0.9063, 0.2721], ["Zr", 0.2824, 0.9069, 0.5762], ["O", 0.6617, 0.1855, 0.1166], ["N", 0.2791, 0.962, 0.4015], ["O", 0.321, 0.5681, 0.4436], ["O", 0.0054, 0.8945, 0.0959], ["Sc", 0.1349, 0.8639, 0.3524], ["Sc", 0.0998, 0.429, 0.1719], ["N", 0.9526, 0.346, 0.0686], ["Zr", 0.7482, 0.6321, 0.597], ["Sc", 0.3423, 0.2941, 0.1989], ["Sc", 0.2225, 0.5513, 0.8669], ["N", 0.7592, 0.6594, 0.1959], ["O", 0.3269, 0.1499, 0.812], ["Sc", 0.4506, 0.7781, 0.7629], ["Zr", 0.8561, 0.5063, 0.0806], ["O", 0.6381, 0.7562, 0.5127], ["Sc", 0.1956, 0.9863, 0.8239], ["O", 0.4665, 0.5981, 0.1308], ["O", 0.2535, 0.2152, 0.3347], ["Sc", 0.4847, 0.6568, 0.4799], ["Zr", 0.8793, 0.9848, 0.3153], ["O", 0.2334, 0.9929, 0.9951], ["N", 0.3704, 0.739, 0.6057], ["N", 0.698, 0.2637, 0.4253], ["Sc", 0.6079, 0.0032, 0.0419], ["Sc", 0.3821, 0.1294, 0.4309], ["O", 0.9477, 0.8167, 0.3432], ["O", 0.1016, 0.5958, 0.7261], ["Sc", 0.3645, 0.1246, 0.9931], ["O", 0.5694, 0.514, 0.5773], ["N", 0.859, 0.7566, 0.6795], ["O", 0.342, 0.9145, 0.7712], ["Sc", 0.6261, 0.5327, 0.2054], ["Sc", 0.7601, 0.8057, 0.0937], ["Zr", 0.8906, 0.6472, 0.3177], ["Sc", 0.2789, 0.2792, 0.6908], ["Sc", 0.7085, 0.7995, 0.8203], ["Sc", 0.0355, 0.1751, 0.6481], ["N", 0.2278, 0.7634, 0.227], ["N", 0.9288, 0.2822, 0.5374], ["N", 0.9998, 0.5857, 0.1823], ["Zr", 0.639, 0.133, 0.3003], ["Sc", 0.9405, 0.9484, 0.9365], ["O", 0.74, 0.9609, 0.1896], ["N", 0.0438, 0.8759, 0.8065], ["Sc", 0.2056, 0.6343, 0.5749], ["N", 0.6114, 0.8128, 0.9911], ["N", 0.2643, 0.4486, 0.2455], ["O", 0.8554, 0.7886, 0.9395], ["O", 0.8245, 0.4881, 0.6906], ["Sc", 0.0856, 0.1749, 0.3944], ["Zr", 0.8449, 0.2008, 0.0693], ["O", 0.2105, 0.2082, 0.0858], ["O", 0.4032, 0.2996, 0.5387], ["O", 0.5286, 0.5046, 0.3499], ["Zr", 0.7275, 0.4765, 0.8394], ["O", 0.7643, 0.2731, 0.9073], ["O", 0.0659, 0.0278, 0.2829], ["Zr", 0.9798, 0.6987, 0.8189], ["Zr", 0.3404, 0.6189, 0.2584], ["O", 0.1118, 0.5033, 0.5013], ["O", 0.8886, 0.0774, 0.7147], ["O", 0.1728, 0.4367, 0.989], ["O", 0.1745, 0.243, 0.5465], ["N", 0.7441, 0.0114, 0.433]]}, "structure_after_r2scan": {"lattice_angstrom": [[11.226, 0.195, 0.338], [0.195, 10.979, 0.024], [0.338, 0.024, 11.574]], "sites_fractional": [["O", 0.576, 0.3753, 0.8121], ["Zr", 0.5556, 0.3673, 0.4582], ["Zr", 0.6024, 0.948, 0.5254], ["O", 0.0962, 0.2817, 0.7675], ["Sc", 0.581, 0.2969, 0.9736], ["Sc", 0.9586, 0.4442, 0.5638], ["Sc", 0.4793, 0.0539, 0.7463], ["Sc", 0.2468, 0.3986, 0.4271], ["Sc", 0.538, 0.6336, 0.9776], ["Sc", 0.4864, 0.503, 0.7342], ["N", 0.5882, 0.8968, 0.7255], ["O", 0.4602, 0.752, 0.3271], ["O", 0.1459, 0.0158, 0.668], ["O", 0.119, 0.6844, 0.9645], ["O", 0.1348, 0.7976, 0.546], ["O", 0.3128, 0.4566, 0.7264], ["O", 0.855, 0.1566, 0.2363], ["Sc", 0.1041, 0.0656, 0.1169], ["O", 0.7789, 0.3921, 0.195], ["O", 0.5423, 0.1174, 0.9034], ["O", 0.0384, 0.3213, 0.3017], ["O", 0.4022, 0.6258, 0.8658], ["O", 0.7556, 0.9886, 0.9135], ["Sc", 0.0903, 0.7438, 0.1244], ["O", 0.4373, 0.029, 0.1241], ["N", 0.6466, 0.1132, 0.6382], ["O", 0.4209, 0.0352, 0.5859], ["O", 0.8935, 0.5439, 0.8942], ["N", 0.6717, 0.4891, 0.0111], ["N", 0.8508, 0.524, 0.446], ["N", 0.5203, 0.0179, 0.3709], ["O", 0.9893, 0.0277, 0.5007], ["Sc", 0.7306, 0.12, 0.7951], ["Sc", 0.985, 0.9083, 0.6469], ["Sc", 0.8599, 0.3464, 0.3498], ["Zr", 0.8002, 0.1373, 0.5324], ["O", 0.4217, 0.2915, 0.0407], ["N", 0.637, 0.6297, 0.782], ["O", 0.4944, 0.2625, 0.3119], ["Sc", 0.0976, 0.2907, 0.9433], ["O", 0.9818, 0.1252, 0.9996], ["Sc", 0.4001, 0.915, 0.278], ["Zr", 0.284, 0.9076, 0.5843], ["O", 0.6546, 0.184, 0.1061], ["N", 0.2761, 0.9696, 0.4152], ["O", 0.3291, 0.5688, 0.4432], ["O", 0.9881, 0.906, 0.1185], ["Sc", 0.1293, 0.8728, 0.3755], ["Sc", 0.1074, 0.4206, 0.1658], ["N", 0.9646, 0.3661, 0.0524], ["Zr", 0.7448, 0.6423, 0.6191], ["Sc", 0.3512, 0.2926, 0.2026], ["Sc", 0.2315, 0.5612, 0.8732], ["N", 0.7516, 0.644, 0.2036], ["O", 0.311, 0.1581, 0.8189], ["Sc", 0.4573, 0.774, 0.7584], ["Zr", 0.8663, 0.5278, 0.0704], ["O", 0.6466, 0.7566, 0.51], ["Sc", 0.1878, 0.9844, 0.8353], ["O", 0.4695, 0.5902, 0.1344], ["O", 0.2591, 0.2191, 0.3368], ["Sc", 0.4966, 0.6578, 0.4718], ["Zr", 0.882, 0.975, 0.2855], ["O", 0.2213, 0.9981, 0.0014], ["N", 0.38, 0.7384, 0.6059], ["N", 0.7034, 0.2591, 0.4177], ["Sc", 0.5988, 0.0084, 0.0369], ["Sc", 0.378, 0.135, 0.4396], ["O", 0.9523, 0.8112, 0.3442], ["O", 0.1241, 0.6194, 0.7434], ["Sc", 0.3511, 0.1312, 0.9943], ["O", 0.5709, 0.5116, 0.5758], ["N", 0.8605, 0.7585, 0.6962], ["O", 0.3405, 0.9131, 0.7753], ["Sc", 0.6267, 0.5121, 0.1961], ["Sc", 0.7302, 0.7921, 0.1032], ["Zr", 0.8827, 0.6466, 0.3187], ["Sc", 0.2688, 0.2866, 0.69], ["Sc", 0.7085, 0.8171, 0.8326], ["Sc", 0.0367, 0.1726, 0.6456], ["N", 0.2242, 0.7715, 0.2392], ["N", 0.9381, 0.2682, 0.5154], ["N", 0.9991, 0.5853, 0.1855], ["Zr", 0.6429, 0.1326, 0.2931], ["Sc", 0.9228, 0.9474, 0.9602], ["O", 0.7304, 0.9578, 0.1769], ["N", 0.0296, 0.8865, 0.8268], ["Sc", 0.2189, 0.6288, 0.588], ["N", 0.5961, 0.8091, 0.9937], ["N", 0.265, 0.4522, 0.2493], ["O", 0.8555, 0.7677, 0.9723], ["O", 0.8261, 0.4832, 0.6808], ["Sc", 0.0885, 0.1736, 0.3997], ["Zr", 0.8387, 0.2391, 0.0754], ["O", 0.2008, 0.2192, 0.0921], ["O", 0.3972, 0.3076, 0.5317], ["O", 0.5439, 0.5093, 0.3522], ["Zr", 0.741, 0.4637, 0.8391], ["O", 0.7678, 0.2676, 0.9005], ["O", 0.0653, 0.031, 0.2857], ["Zr", 0.9852, 0.7013, 0.8342], ["Zr", 0.3414, 0.6238, 0.265], ["O", 0.1256, 0.4908, 0.5262], ["O", 0.8842, 0.0827, 0.7016], ["O", 0.1868, 0.4324, 0.9806], ["O", 0.1844, 0.2286, 0.5466], ["N", 0.7521, 0.0048, 0.4187]]}, "run_times": ["r²SCAN and HSE06 on the channel's crystal in our DFT code (8 atoms): 44 s on 16 vCPUs (Intel Xeon).", "melt, quench and vibrations of the glass with PET-MAD, 6 runs (107 atoms): 823 to 3,523 s each on 4 vCPUs (AMD EPYC, Intel Xeon).", "r²SCAN relaxation of the glass in our DFT code, 6 runs (107 atoms): 228 to 383 s each on 16 vCPUs (AMD EPYC, Intel Xeon).", "levels of the glass in our DFT code, once with HSE06 and twice with dielectric-dependent PBE0, 6 runs (107 atoms): 353 to 442 s each on 16 vCPUs (AMD EPYC, Intel Xeon).", "melt and quench of the insulator on the channel with PET-MAD, 10 runs (231 atoms): 633 to 2,137 s each on 16 vCPUs (AMD EPYC, Intel Xeon).", "r²SCAN relaxation of the stack in our DFT code, 10 runs (231 atoms): 334 to 1,111 s each on 16 vCPUs (AMD EPYC, Intel Xeon)."]}